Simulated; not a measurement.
{"formula": "Mg2Al5", "space_group": "C2/c", "property": "electric field gradients and quadrupole couplings", "method": {"name": "r²SCAN", "program": "dft", "known_error": "In our tests on 74 crystals, 83 quadrupole couplings of various elements lay typically 10% from the measured ones, and within 25% four times in five, though small ones can be far off."}, "notes": ["The gradients are for atoms at rest. Vzz is the tensor's principal value of largest size. A coupling is the size of eQVzz/h, for the isotope's tabulated quadrupole moment Q (Stone, IAEA, INDC(NDS)-0833, 2021). A site's number counts its element's sites in the structure's order."], "caution": "Some of these results are doubtful; see the notes after them.", "values": {"sites": {"Mg": {"Vzz_1e21_V_per_m2": 0.15, "asymmetry": 0.45, "isotope": "25Mg", "quadrupole_coupling_size_MHz": 0.723, "highest_NQR_line_MHz": 0.209}, "Al1": {"Vzz_1e21_V_per_m2": 0.79, "asymmetry": 0.78, "Vzz_axis": "along a", "isotope": "27Al", "quadrupole_coupling_size_MHz": 2.81, "highest_NQR_line_MHz": 0.77}, "Al2": {"Vzz_1e21_V_per_m2": -0.23, "asymmetry": 0.76, "Vzz_axis": "at 68° to its shortest bond (to Al)", "isotope": "27Al", "quadrupole_coupling_size_MHz": 0.8, "highest_NQR_line_MHz": 0.22}, "Al3": {"Vzz_1e21_V_per_m2": 0.49, "asymmetry": 0.35, "Vzz_axis": "at 66° to its shortest bond (to Al)", "isotope": "27Al", "quadrupole_coupling_size_MHz": 1.73, "highest_NQR_line_MHz": 0.508}}}, "structure": {"cell": {"a": 12.991, "b": 5.038, "c": 7.523, "beta": 92.97}, "sites": [["Mg", "8f", 0.0735, 0.1655, 0.1062], ["Al", "4e", 0, 0.6584, 0.25], ["Al", "8f", 0.1484, 0.3401, 0.4633], ["Al", "8f", 0.2142, 0.1725, 0.8195]], "relaxed_in": "r²SCAN", "starting_structure": "a calculated one from the Alexandria database"}, "ground_state": {"method": "r²SCAN", "program": "dft", "energy_above_hull_meV_per_atom": 59, "magnetic_order": "none"}, "notes_on_the_results": {"notes": ["At Al1, a coarser mesh of k-points changes the gradient by 6%.", "At Al2, a coarser mesh of k-points changes the gradient by 18%.", "By Löwdin's projections, Al1's p orbital along the axis of Vzz holds 0.71 electrons, and the two across it 0.94 each on average; Al2's p orbital along the axis of Vzz holds 0.81 electrons, and the two across it 0.78 each on average; Al3's p orbital along the axis of Vzz holds 0.68 electrons, and the two across it 0.79 each on average. These counts move charge from anions to cations, so they compare only between sites with like neighbours, and to about 0.03 electron. In our tests such counts followed large changes of a gradient, but not always those of about 10%.", "At Mg, a coarser mesh of k-points may change the gradient by up to a quarter, or by 0.04 × 10²¹ V/m² where it is small.", "The remaining notes are on the crystal's structure and ground state.", "Learned potentials relaxed some other structures of this formula and put them higher, and DFT didn't calculate them, so one may still be lower."]}, "run_times": {"this_property": ["r²SCAN single point with electric field gradients, 2 runs (14 atoms): 7 s (384 k-points) and 13 s (800 k-points) on 16 vCPUs (AMD EPYC).", "r²SCAN single point (14 atoms, 384 k-points): 10 s on 16 vCPUs (AMD EPYC).", "Together these used 8.0 vCPU-minutes."]}}